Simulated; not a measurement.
{"formula": "Cr3C2", "space_group": "Pnma", "property": "the elastic constants, and the bulk, shear and Young's moduli", "method": {"name": "small strains, starting from the crystal as relaxed in BEEF-vdW", "program": "VASP 6.6.1", "run_in": "BEEF-vdW", "as_run": ["VASP strained the relaxed crystal, in BEEF-vdW."], "in_general": "The cell is strained slightly along each independent direction, its atoms are relaxed, and the elastic constants are read from the stresses, in the ground state's own method and magnetic order. The moduli are Hill's means for a dense polycrystal at 0 K. They say how a perfect crystal gives at first, and nothing of when it yields or breaks. Our DFT code, VASP or ABINIT gives the forces and stresses, and our own scripts fit the constants to them. Outside our DFT code they also relax the atoms, and they correct VASP's stress for its cutoff."}, "notes": ["VASP strained the relaxed crystal, in BEEF-vdW."], "values": {"bulk_modulus_in_GPa": 316, "shear_modulus_in_GPa": 170, "Young's_modulus_in_GPa": 433}, "structure": {"cell": {"a": 5.484, "b": 2.794, "c": 11.466}, "sites": [["Cr", "4c", 0.0147, 0.25, 0.097], ["Cr", "4c", 0.1863, 0.25, 0.7264], ["Cr", "4c", 0.3678, 0.25, 0.9316], ["C", "4c", 0.0977, 0.25, 0.2972], ["C", "4c", 0.2388, 0.25, 0.5484]], "relaxed_in": "BEEF-vdW", "starting_structure": "a measured one from the Crystallography Open Database"}, "notes_on_the_results": {"notes": ["Elastic constants in GPa (atoms relaxed under strains of about 2%, x along a and y in the plane of a and b): C₁₁ = 480, C₁₂ = 216, C₁₃ = 226, C₂₂ = 554, C₂₃ = 218, C₃₃ = 492, C₄₄ = 231, C₅₅ = 124, C₆₆ = 241.", "A polycrystal, by Hill's mean: bulk modulus 316 GPa, shear modulus 170 GPa, Young's modulus 433 GPa, Poisson's ratio 0.27."]}, "run_times": {"this_calculation": ["The learned potential PET-OMat, finite-difference Hessian to precondition DFT's relaxation, 6 runs (20 atoms): 12 to 13 s each on 4 vCPUs (AMD EPYC), summing to 75 s.", "VASP, BEEF-vdW relaxation in a fixed cell for the elastic constants, 6 runs (20 atoms, 1,155 k-points): from 55 min to 2.7 h (both of those: 6 steps) on 32 vCPUs, summing to 8.7 h.", "Together these used 280 vCPU-hours."]}}